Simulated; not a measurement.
{"formula": "Y3Co7Cu2", "space_group": "R-3m", "property": "magnetocrystalline anisotropy and orbital moments", "method": {"name": "r²SCAN with spin–orbit coupling, in the projected form, by second variation, summed by tetrahedra, without the spins' canting", "program": "dft", "known_error": "On 20 ferromagnetic metals in our tests, given their measured structures and orders, it had the measured easy direction for 16 and the anisotropy constant within a factor of two for 10, but another order can reverse its sign. r²SCAN has no unique form for spins that can tilt. On 60 random magnets with small cells, in the DFT code but with smearing, older PAW data and coarser k-meshes, the spin–orbit part in its multicollinear form, which we trust less, differed from the projected form's by a median of 21%, and had the other sign for 6."}, "notes": ["The anisotropy field is 2K/M, the magnetic hardness is √(K/μ₀M²), and the bound on the energy product is for a coercivity as large as that field.", "The anisotropy is for 0 K, and includes the dipolar energy. We haven't tested the orbital moments against measurements.", "An element's sites are numbered as they come in the structure.", "The remaining notes are on the crystal's structure and ground state.", "r²SCAN puts the magnetic metals Cr, Fe and Co too low in energy beside many of their compounds, so one that has been made can seem unstable, most of all where that element is among its competing phases.", "r²SCAN can give a metal moments that are too large, or that the real one lacks, and can choose the wrong order."], "structure": {"cell": {"a": 4.901, "c": 25.665}, "sites": [["Y", "3a", 0, 0, 0], ["Y", "6c", 0, 0, 0.1382], ["Co", "3b", 0, 0, 0.5], ["Co", "18h", 0.1682, 0.8318, 0.2528], ["Cu", "6c", 0, 0, 0.3324]], "relaxed_in": "r²SCAN", "starting_structure": "a calculated one from the Alexandria database"}, "values": {"anisotropy_constant_MJ_per_m3": 0.94, "anisotropy_energy_meV_per_magnetic_atom": 0.15, "easy_axis": "c", "direction_is_clear_of_the_k_point_error": true, "anisotropy_field_T": 4.1, "magnetic_hardness_parameter": 1.89, "bound_on_the_energy_product_kJ_per_m3": 66, "spin_magnetisation_T": 0.58, "orbital_moments_μB": {"spins along c": {"Y1": -0.006, "Y2": -0.009, "Co1": 0.079, "Co2": 0.084}, "spins along a": {"Y1": -0.01, "Y2": -0.014, "Co1": 0.094, "Co2": 0.071}}}, "ground_state": {"method": "r²SCAN", "program": "dft", "energy_above_hull_meV_per_atom": 38, "magnetic_order": "ferromagnetic"}, "notes_on_the_results": {"notes": ["Spin–orbit coupling is added to the collinear state by second variation. In r²SCAN the spin moments within atomic spheres are Y1 −0.18, Y2 −0.28, Co1 1.57, Co2 1.66 μB.", "The easy axis is c. Spins at right angles to it, along a, cost 0.149 meV per magnetic atom more, so K = 0.94 MJ/m³, to within about 0.02 from the k-points and how they are summed.", "In meV per magnetic atom, the energy along a less that along c is made of +0.161 from spin–orbit coupling in second variation with smearing, −0.001 from removing the smearing and −0.010 from the dipolar fields between the atoms (without a sample's shape). Half the change in each element's spin–orbit energy is Y +0.002, Co +0.158, Cu −0.002. That splits what two elements cause together equally between them, and would add up to the first part if second order were exact.", "Orbital moments are means over a site's atoms, projected on orthogonalised (Löwdin) atomic orbitals, in second variation, and positive where parallel to the atom's spin.", "The dipolar part is summed over the spin density of the run without spin–orbit coupling. It leaves out each atom's field on itself, taking an atom to be all the points that lie nearest to it. With touching spheres as the atoms, it would be −0.009 meV per magnetic atom, in place of −0.010.", "In its projected form, r²SCAN sees the spin density only along the direction that is being tested, so a tilt of the spins away from that direction has no exchange field. Symmetry lets the spins cant when they lie along some of these directions. The projected form leaves out the energy of that canting, which can exceed the whole anisotropy, and reverse its sign.", "The finest k-mesh has 2,048 points. The directions' energies are summed on it by tetrahedra, which have no smearing but converge more slowly with the k-mesh. The density, the spin and orbital moments and the elements' shares have a Gaussian smearing of 0.1 eV. The PAW data and the cutoff, of 561 eV, are the defaults of the DFT code."]}, "run_times": {"this_property": ["r²SCAN single point (12 atoms, 256 k-points, spin-polarised): 67 s on 4 vCPUs (Intel Xeon).", "NumPy and SciPy, dipolar sum over the spin density: 14 s on 4 vCPUs (Intel Xeon).", "r²SCAN single point with force-theorem magnetic anisotropy, continued from the converged state (12 atoms, 256 k-points, 2,048-point k-mesh for the non-self-consistent bands, spin-polarised): 9.2 min on 4 vCPUs (Intel Xeon).", "Together these used 42 vCPU-minutes."]}}